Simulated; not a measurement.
{"formula": "Rb2Ni3Se4", "space_group": "Fddd", "property": "effective masses", "method": {"name": "r²SCAN without spin–orbit coupling or phonons, as the bare bands' conductivity masses, averaged over each edge's carriers at 300 K", "program": "The DFT code and BoltzTraP2 26.3.1", "known_error": "We have no test on the edges of a gap that may lie between d levels, whose masses depend strongly on the functional."}, "notes": ["A carrier's mass is the harmonic mean over directions.", "The distance to the next band is the least at one k-point, among the states within 0.1 eV of the edge.", "Values are capped at 50 mₑ. A heavier mass is only rough, and the interpolation's noise can make it far too light.", "Coordinates of k are in the reciprocal axes of the conventional cell."], "caution": "Some of these results are doubtful; see the notes after them.", "values": {"electron_mass_mₑ": 1.2, "electron_masses_by_direction_mₑ": {"along b": 0.99, "along c": 1.2, "along a": 1.6}, "electron_density_of_states_mass_mₑ": 3.7, "effective_density_of_conduction_states_at_300_K_per_cm3": 1.8e+20, "conduction_bottom_at": "near k = (0.21, 0.65, 0)", "distance_to_the_next_conduction_band_eV": 0.11, "hole_mass_mₑ": 1.6, "hole_masses_by_direction_mₑ": {"along a": 1.1, "along b": 1.1, "along c": "over 50"}, "hole_density_of_states_mass_mₑ": 4.2, "effective_density_of_valence_states_at_300_K_per_cm3": 2.2e+20, "valence_top_at": "near k = (0.67, 0, 0)", "distance_to_the_next_valence_band_eV": 0.0}, "structure": {"origin_choice": 2, "cell": {"a": 6.056, "b": 10.578, "c": 28.05}, "sites": [["Rb", "16g", 0.125, 0.125, 0.5478], ["Ni", "8a", 0.125, 0.125, 0.125], ["Ni", "16g", 0.125, 0.125, 0.3746], ["Se", "32h", 0.1224, 0.2913, 0.0706]], "relaxed_in": "r²SCAN", "starting_structure": "a calculated one from the Materials Project"}, "ground_state": {"method": "r²SCAN", "program": "dft", "energy_above_hull_meV_per_atom": 0, "magnetic_order": "none"}, "notes_on_the_results": {"notes": ["Holes, whose edge lies at a point near k = (0.67, 0, 0): 1.05 mₑ along a, 1.07 along b and 180 along c, with a harmonic mean of 1.59. Their density-of-states mass, with all bands and valleys, is 4.23 mₑ. At the edge's own wavevector, the next band lies 0.02 eV lower. Among the states within 0.1 eV of the edge, that vertical distance falls to zero.", "The gap of these bands, 0.74 eV, is well under HSE06's with spin–orbit coupling, 1.80, but HSE06 can overstate the gaps of such compounds, so either may be the nearer.", "The remaining notes are on the crystal's structure and ground state.", "At its size, the gap in r²SCAN is typically 20 to 40% too narrow, by our tests, and can be under half the real one."]}, "run_times": {"this_property": ["r²SCAN single point with band energies, 6 runs (18 atoms, 75 k-points): from 16 s (bands at 32 k-points) to 87 s (bands at 320 k-points) on 16 vCPUs (AMD EPYC), summing to 4.8 min.", "r²SCAN single point with band energies (18 atoms, 75 k-points, bands at 1 k-point): 28 s on 4 vCPUs (AMD EPYC).", "BoltzTraP2, band interpolation and Boltzmann transport (18 atoms, 10 bands, 556 irreducible k-points): 14 s on 4 vCPUs (AMD EPYC).", "Together these used 80 vCPU-minutes."]}}